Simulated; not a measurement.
{"formula": "Na2NbBr6", "space_group": "R-3", "property": "relaxed structure and formation energy", "method": {"name": "r²SCAN+rVV10", "program": "dft"}, "notes": ["A learned potential took the relaxation's first steps, and DFT finished it. No distortion of lower symmetry was looked for, except any that an order of spins or orbitals brings, so the crystal may be unstable against one.", "The hull is built from a list of measured and predicted phases of these elements, in the same method. Most of those were relaxed by a learned potential and then loosely by DFT, which in a few left the potential's cell as it was.", "In our tests the cohesive energies of 22 transition metals missed by 0.4 eV per atom on average, and a compound carries its elements' errors in proportion.", "The formation energy is relative to bcc Na, bcc Nb and solid Br₂.", "Our list of phases has no other structure of this formula, so none was compared.", "Without a U, the gap in r²SCAN+rVV10 of a compound with moments on an open d shell can be several times too narrow.", "r²SCAN+rVV10 can choose the wrong magnetic order, or give one to a crystal that really has none."], "structure": {"cell": {"a": 7.058, "c": 18.292}, "sites": [["Na", "6c", 0, 0, 0.2003], ["Nb", "3a", 0, 0, 0], ["Br", "18f", 0.0112, 0.3946, 0.7473]], "relaxed_in": "r²SCAN+rVV10", "before_relaxation": {"source": "a calculated one from the Alexandria database", "space_group": "R-3", "cell": {"a": 7.346, "c": 18.717}, "sites": [["Na", "6c", 0, 0, 0.2029], ["Nb", "3a", 0, 0, 0], ["Br", "18f", 0.0272, 0.4001, 0.7474]]}}, "values": {"formation_energy_eV_per_atom": -1.337, "energy_above_hull_meV_per_atom": 50, "cohesive_energy_eV_per_atom": 3.33, "band_gap_eV": 0.32, "gap_is_direct": false, "least_direct_gap_eV": 0.43, "density_g_per_cm3": 3.9, "volume_Å3_per_atom": 29.23, "magnetic_order": "ferromagnetic", "kind_of_order_is_decided_in_this_method": true, "net_moment_μB_per_formula_unit": 1.0, "dimensions_of_bonding": 3, "is_polar": false, "nearest_neighbours_Å": {"Nb–Br": 2.58, "Na–Br": 2.91}, "neighbours": {"Na": "6 Br (3 at 2.91 and 3 at 3.05 Å) [NaBr₆ octahedron, angles 74 to 110°]", "Nb": "6 Br at 2.58 Å [NbBr₆ octahedron]", "Br": "1 Nb at 2.58 Å and 2 Na at 2.91 and 3.05 Å"}, "shortest_distances_of_other_pairs_Å": {"Na–Nb": 3.66}, "lowest_mixture_of_other_formulas": [{"formula": "NbBr4", "space_group": "C2/m", "share_of_atoms": 0.556, "formation_energy_eV_per_atom": -1.057, "structure_is_from": "the Materials Project"}, {"formula": "NaBr", "space_group": "Fm-3m", "share_of_atoms": 0.444, "formation_energy_eV_per_atom": -1.8, "structure_is_from": "the Materials Project"}], "energy_above_that_mixture_meV_per_atom": 50}, "notes_on_the_results": {"notes": ["Through its 6 Br, Na shares a face with 1 Nb, edges with 3 Na, and corners with 3 Nb. Through its 6 Br, Nb shares faces with 2 Na, and corners with 6 Na.", "The band gap is indirect, from a point near k = (0.27, 0.18, 1.39) to the zone-boundary point k = (0.5, 0, 0.5). Both edges of the gap belong to the majority spin. The least direct gap within one spin lies at a point near k = (0.11, 0.44, 0). Here k is in the reciprocal axes of the conventional cell."], "on_the_method": {"known_error": "On compounds with a large volume per atom in our tests, it missed measured formation enthalpies by 0.06 eV per atom and volumes by 1.7% on average. Its competing phases and elements may have used any of our builds. Put on one zero, their energies agreed within 0.13 meV per atom in nine of ten, but about one magnetic run in fifty ended in another state."}}, "run_times": {"relaxation_and_ground_state": ["The learned potential PET-MAD, first guess at the structure, which DFT may not use (9 atoms): 8 s on 4 vCPUs (Intel Xeon).", "r²SCAN+rVV10 single point, 3 runs (9 atoms): from 8 s (4×4×4 k-mesh, light settings) to 13 s (50 k-points, spin-polarised) on 4 vCPUs (Intel Xeon), summing to 33 s.", "r²SCAN+rVV10 single point, 9 runs (spin-polarised): from 7 s (18 atoms, 32 k-points, light settings) to 50 s (36 atoms, 64 k-points) on 16 vCPUs (Intel Xeon), summing to 3.0 min.", "r²SCAN+rVV10 relaxation (9 atoms, 4×4×4 k-mesh, spin-polarised, 5 steps): 17 s on 16 vCPUs (Intel Xeon).", "r²SCAN+rVV10 single point with band energies, 2 runs (9 atoms, 256 k-points, spin-polarised): 18 s (bands at 66 k-points) and 20 s (bands at 89 k-points) on 16 vCPUs (Intel Xeon).", "Together these used 65 vCPU-minutes."]}}